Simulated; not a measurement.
{"formula": "Na3CePa2Te6", "space_group": "C2/m", "property": "electric field gradients and quadrupole couplings", "method": {"name": "r²SCAN+rVV10", "program": "dft", "known_error": "In our tests on 74 crystals, none a known magnet or with a U, 83 quadrupole couplings lay typically 10% from the measured ones, but small ones can be far off, and in four salts with nearly degenerate d orbitals Fe's Mössbauer splittings were mostly 1.6 to 3 times too large."}, "notes": ["The gradients are for atoms at rest. Vzz is the tensor's principal value of largest size. A coupling is the size of eQVzz/h, for the isotope's tabulated quadrupole moment Q (Stone, IAEA, INDC(NDS)-0833, 2021). A site's number counts its element's sites in the structure's order.", "Spin–orbit coupling is left out, which can move the gradients at and beside Ce, Pa and Te. In our tests it moved some heavy elements' by next to nothing, and Bi's in Bi₂Se₃ by over half.", "The gradients are those of the magnetic state, whose order, uneven filling of the orbitals or slight distortion can give a site a gradient or an asymmetry that the structure's symmetry forbids. Where it makes a site's atoms differ, the largest is given. An NQR line leaves out the hyperfine field of that order, which would split it.", "The remaining notes are on the crystal's structure and ground state.", "Few compounds of Pa have been made, so a missing competing phase is likelier than usual.", "r²SCAN leaves the 4f electron of trivalent Ce at the Fermi level, which can make an insulator a metal. A partly filled 4f shell has several states in r²SCAN, and a calculation can end in one that is up to 0.1 eV per atom above the lowest.", "A partly filled 5f shell has several states in r²SCAN, and a calculation can end in one that is up to 0.1 eV per atom above the lowest, with another gap and another ranking of the magnetic orders. In our tests, r²SCAN's volumes for metals with moments on uranium, plutonium or americium ran from 6% too small to 15% too large.", "The ground state's moments on protactinium are the spins alone, without the orbital moments that spin–orbit coupling brings. The real moments on protactinium, and their order, may be quite different, and in many such metals they vanish.", "DFT can miss strong correlation in the 5f bands of protactinium, so the real states at the Fermi level may be quite different.", "r²SCAN+rVV10 can give a metal moments that are too large, or that the real one lacks, and can choose the wrong order."], "caution": "Some of these results are doubtful; see the notes after them.", "values": {"sites": {"Na1": {"Vzz_1e21_V_per_m2": -0.17, "asymmetry": 0.25, "Vzz_axis": "towards a neighbouring Te", "isotope": "23Na", "quadrupole_coupling_size_MHz": 0.425, "highest_NQR_line_MHz": 0.215}, "Na2": {"Vzz_1e21_V_per_m2": 0.12, "asymmetry": 0.54, "Vzz_axis": "towards a neighbouring Te", "isotope": "23Na", "quadrupole_coupling_size_MHz": 0.31, "highest_NQR_line_MHz": 0.162}, "Ce": {"Vzz_1e21_V_per_m2": null}, "Pa": {"Vzz_1e21_V_per_m2": null}, "Te1": {"Vzz_1e21_V_per_m2": null}, "Te2": {"Vzz_1e21_V_per_m2": null}}}, "structure": {"cell": {"a": 7.747, "b": 13.247, "c": 7.952, "beta": 108.49}, "sites": [["Na", "2a", 0, 0, 0], ["Na", "4g", 0, 0.335, 0], ["Ce", "2d", 0, 0.5, 0.5], ["Pa", "4h", 0, 0.1649, 0.5], ["Te", "4i", 0.2444, 0, 0.7468], ["Te", "8j", 0.2483, 0.1702, 0.2562]], "relaxed_in": "r²SCAN+rVV10", "starting_structure": "a calculated one from the Alexandria database"}, "ground_state": {"method": "r²SCAN+rVV10", "program": "dft", "energy_above_hull_meV_per_atom": 32, "magnetic_order": "antiferromagnetic", "kind_of_order_is_decided_in_this_method": false}, "notes_on_the_results": {"notes": ["In 10²¹ V/m², Vzz comes out as +0.75 (asymmetry 0.38) at Ce and −8.27 (asymmetry 0.26) at Pa. That isn't given as a value, since the f shell may be partly filled, and this calculation can't be relied on for which of its orbitals are filled.", "In 10²¹ V/m², Vzz comes out as +0.41 (asymmetry 0.93) at Te1 and −0.72 (asymmetry 0.67) at Te2. That isn't given as a value, since it changes much with the k-points.", "Where the asymmetry is near 1, Vzz's sign and axis say little.", "The remaining notes are on the crystal's structure and ground state.", "The magnetic order is undecided, since the lowest states are too close to rank with confidence.", "Spin–orbit coupling takes the ground state's density of states at the Fermi level from 0.60 to 0.83 per eV per atom. So large a change may come from a sharp peak, and is then unreliable."]}, "run_times": {"this_property": ["r²SCAN+rVV10 single point with electric field gradients, with its SCF unconverged, 2 runs (24 atoms, spin-polarised): 20 min (135 k-points) and 46 min (288 k-points) on 16 vCPUs (Intel Xeon).", "r²SCAN+rVV10 single point with electric field gradients (24 atoms, 288 k-points, spin-polarised): 64 min on 16 vCPUs (Intel Xeon).", "r²SCAN+rVV10 single point with electric field gradients (24 atoms, 135 k-points, spin-polarised): 26 min on 32 vCPUs (Intel Xeon).", "Together these used 49 vCPU-hours."]}}